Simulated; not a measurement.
{"formula": "Sc2AsSe", "space_group": "P4/mmm", "property": "plasma frequency and Fermi velocity", "method": {"name": "r²SCAN", "program": "The DFT code and BoltzTraP2 26.3.1", "known_error": "In our tests on 28 metals, its plasma frequencies missed the measured ones by 13% in the median and were mostly too high, most of all in the magnets Fe and FeSn, at 1.7 and 2.6 times the measured."}, "notes": ["BoltzTraP2 interpolated the bands from 245 irreducible k-points. The sums over the Fermi surface are at 300 K, without spin–orbit coupling. The plasma frequency is Drude's, unscreened. All electrons are taken to have one mean free path λ, which isn't calculated. Correlations that make electrons heavier are left out."], "values": {"plasma_frequency_eV": 4.63, "rms_fermi_velocity_1e5_m_per_s": 6.64, "resistivity_times_mean_free_path_1e-16_ohm_m2": 15.5, "lowest_plasma_frequency_eV": 4.57, "highest_plasma_frequency_eV": 4.75, "resistivity_times_mean_free_path_along_best_axis_1e-16_ohm_m2": 15.3, "resistivity_times_mean_free_path_along_worst_axis_1e-16_ohm_m2": 15.6}, "structure": {"cell": {"a": 3.863, "c": 5.461}, "sites": [["Sc", "1a", 0, 0, 0], ["Sc", "1d", 0.5, 0.5, 0.5], ["As", "1b", 0, 0, 0.5], ["Se", "1c", 0.5, 0.5, 0]], "relaxed_in": "r²SCAN", "starting_structure": "a calculated one from the Alexandria database"}, "ground_state": {"method": "r²SCAN", "program": "dft", "energy_above_hull_meV_per_atom": 18, "magnetic_order": "none"}, "notes_on_the_results": {"notes": ["The plasma frequency is 4.57 eV in the ab plane and 4.75 along c, with a root mean square of 4.63. On their own k-mesh, these sums have 0.38 states per eV and atom at the Fermi level.", "The resistivity times λ is 15.6 × 10⁻¹⁶ Ω m² in the ab plane and 15.3 along c, with a harmonic mean of 15.5.", "The remaining notes are on the crystal's structure and ground state.", "The crystal lies 18 meV per atom above another structure of this formula, one from Alexandria in space group P6_3/mmc."]}, "run_times": {"this_property": ["r²SCAN single point with band energies, 3 runs (4 atoms, 490 k-points): from 5 s (bands at 100 k-points) to 11 s (bands at 320 k-points) on 4 vCPUs (AMD EPYC), summing to 22 s.", "BoltzTraP2, band interpolation and Boltzmann transport, 2 runs (4 atoms, 6 bands): 6 s (100 irreducible k-points) and 7 s (245 irreducible k-points) on 4 vCPUs (AMD EPYC).", "Together these used 2.3 vCPU-minutes."]}}